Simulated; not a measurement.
{"formula": "C12H26N8O10Pt", "space_group": "P-1", "property": "spin–orbit splittings at the band edges", "method": {"name": "r²SCAN with spin–orbit coupling", "program": "dft", "known_error": "In our tests on 11 semiconductors with no atom heavier than tellurium, r²SCAN's split-off energies were typically 5% under the measured ones (in Carrier and Wei, arXiv:cond-mat/0403409), while its gaps are usually too narrow, and its spin splittings have had only one test against measurement (Sakano et al., arXiv:1205.3005)."}, "notes": ["The bands, and so the gap, were made self-consistent with spin–orbit coupling, with no atom moved.", "The crystal has an inversion, which with time reversal keeps every level twofold, so no band's spins are split.", "Coordinates of k are in the reciprocal axes of the conventional cell.", "The remaining notes are on the crystal's structure and ground state.", "In a crystal of molecules, the gap in r²SCAN+rVV10 was typically 35 to 45% narrower than by G₀W₀ in our tests.", "With spin–orbit coupling a gap in r²SCAN+rVV10 is usually too narrow, so it needn't be nearer the real one than the gap without."], "caution": "The crystal's structure or ground state is in some doubt; see the notes after the results.", "structure": {"cell": {"a": 7.303, "b": 7.386, "c": 10.587, "alpha": 69.54, "beta": 73.81, "gamma": 73.94}, "sites": [["Pt", "1a", 0, 0, 0], ["C", "2i", 0.0223, 0.7434, 0.6212], ["C", "2i", 0.0764, 0.7037, 0.4942], ["C", "2i", 0.1647, 0.1585, 0.3423], ["C", "2i", 0.2401, 0.1007, 0.2135], ["C", "2i", 0.2294, 0.148, 0.5553], ["C", "2i", 0.2786, 0.6026, 0.4487], ["O", "2i", 0.2869, 0.5869, 0.8649], ["O", "2i", 0.2866, 0.8892, 0.9451], ["O", "2i", 0.3494, 0.0977, 0.6311], ["O", "2i", 0.4608, 0.2914, 0.8844], ["O", "2i", 0.4023, 0.4667, 0.1447], ["N", "2i", -0.0499, 0.7331, 0.1336], ["N", "2i", 0.0449, 0.2439, 0.5913], ["N", "2i", 0.2851, 0.1078, 0.4303], ["N", "2i", 0.4506, 0.4711, 0.8679], ["H", "2i", 0.041, 0.2748, 0.7687], ["H", "2i", 0.1866, 0.2822, 0.8624], ["H", "2i", 0.1631, -0.0096, 0.2172], ["H", "2i", 0.1241, 0.6997, 0.6888], ["H", "2i", 0.0481, 0.618, 0.1066], ["H", "2i", 0.2845, 0.5376, 0.3694], ["H", "2i", 0.3002, 0.7826, 0.9035], ["H", "2i", 0.2108, 0.2273, 0.1249], ["H", "2i", 0.3958, 0.0405, 0.1987], ["H", "2i", 0.3327, 0.4898, 0.536], ["H", "2i", 0.3752, 0.7091, 0.4052], ["H", "2i", 0.3583, 0.8289, 1.0217], ["H", "2i", 0.4282, 0.0331, 0.4055]], "relaxed_in": "r²SCAN+rVV10", "starting_structure": "a measured one from the Crystallography Open Database"}, "values": {"r²SCAN_gap_without_the_coupling_eV": 3.37, "r²SCAN_gap_with_the_coupling_eV": 3.1, "valence_top_at": "zone-boundary point k = (0, 0.5, 0.5)", "conduction_bottom_at": "Γ", "valence_spin_splitting_meV": 0, "valence_spin_splitting_coefficient_α_eV_Å": 0, "conduction_spin_splitting_meV": 0, "conduction_spin_splitting_coefficient_α_eV_Å": 0}, "ground_state": {"method": "r²SCAN+rVV10", "program": "dft", "energy_above_hull_meV_per_atom": 275, "magnetic_order": "none"}, "notes_on_the_results": {"notes": ["Without the coupling, neither edge is a threefold level that lies clear of the other bands, so no split-off energy is given.", "The remaining notes are on the crystal's structure and ground state.", "The crystal's relaxation moved far from the starting structure.", "Its volume ends 8% smaller than in the measured structure from which it began. The calculation leaves out thermal and zero-point expansion."]}, "run_times": {"this_property": ["r²SCAN single point, 2 runs (57 atoms): 7 s (24 k-points) and 13 s (75 k-points) on 16 vCPUs (AMD EPYC).", "r²SCAN single point with band energies, 2 runs (57 atoms, 24 k-points): 14 s (bands at 37 k-points) and 15 s (bands at 91 k-points) on 16 vCPUs (AMD EPYC).", "r²SCAN+SOC single point with band energies (57 atoms, 24 k-points, with a search for the band edges over many further k-points): 25 s on 16 vCPUs (Intel Xeon).", "Together these used 20 vCPU-minutes."]}}